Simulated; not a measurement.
{"formula": "Sr4PtAg3", "space_group": "Pmm2", "property": "orbital make-up of the electronic states", "method": {"name": "r²SCAN, with Löwdin's projections of the states", "program": "our DFT code", "known_error": "In our tests on 61 crystals, our DFT code and VASP agreed within 0.05 eV on a centre and 1 point on a share nine times in ten, but another choice of orbitals often changes a share by 10 to 60% of itself, and typically moves a centre by 0.1 eV, or by 0.3 for an early metal's d and 0.7 for a metal's p."}, "notes": ["Our DFT code projects the states on free atoms' orbitals, made orthogonal by Löwdin's method, and our own script averages over energy, so counts and shares are approximate.", "A shell's centre is the mean energy of the middle 80% of its filled states, over all its element's atoms, and its marks are the means around their 10% and 90% points. Its count includes its share of the bonds, so a formally empty shell has one too.", "Energies are from the Fermi level, and states are counted down to −12 eV. A shell may have gaps between its marks, so its centre is a mean and needn't be a level. Weight in a distant band can pull a mark far out, and the centre too.", "Densities of states are of both spins, and are converged to about 5%, except beside narrow peaks and in dips. Those at the Fermi level are averaged over about 0.1 eV, so beside a steep edge they take in its tail.", "The empty d shell of Sr is projected on for the shares, and not for the counts.", "The d shell of Sr is wide enough to take in part of the neighbours' states, so its weight at the Fermi level can be too high.", "These states are calculated without spin–orbit coupling, which would split Pt 5d."], "caution": "Some of these results are doubtful; see the notes after them.", "structure": {"cell": {"a": 4.368, "b": 4.704, "c": 11.719}, "sites": [["Sr", "1a", 0, 0, 0], ["Sr", "1b", 0, 0.5, 0.2981], ["Sr", "1c", 0.5, 0, 0.5313], ["Sr", "1d", 0.5, 0.5, 0.7925], ["Pt", "1a", 0, 0, 0.7296], ["Ag", "1b", 0, 0.5, 0.5896], ["Ag", "1c", 0.5, 0, 0.2216], ["Ag", "1d", 0.5, 0.5, 0.0848]], "relaxed_in": "r²SCAN", "starting_structure": "a calculated one from the Alexandria database"}, "values": {"filled_shells": {"Pt 5d": {"electrons_per_atom": 9.5, "centre_eV": -2.56, "lower_mark_eV": -3.4, "upper_mark_eV": -2.0}, "Ag 4d": {"electrons_per_atom": 9.9, "centre_eV": -5.09, "lower_mark_eV": -5.6, "upper_mark_eV": -4.5}}, "states_at_the_fermi_level_per_eV_per_atom": 0.49, "mean_states_per_eV_per_atom_in_ranges_from_the_fermi_level": {"−1.5 to 0 eV": 0.33, "−0.3 to 0 eV": 0.43, "0 to 0.3 eV": 0.58, "0 to 1.5 eV": 0.78}, "shares_at_the_fermi_level_percent": {"Sr 4d": 55, "Pt 5d": 3, "Ag 4d": 2, "the rest": 40}, "states_at_the_fermi_level_per_eV_per_atom_of_its_element": {"Sr 4d": 0.54, "Pt 5d": 0.13, "Ag 4d": 0.026}}, "ground_state": {"method": "r²SCAN", "program": "our DFT code", "energy_above_hull_meV_per_atom": 9, "magnetic_order": "none"}, "notes_on_the_results": {"notes": ["Within 1.5 eV of the Fermi level the density of states, per eV and atom and averaged over about 0.1 eV, is highest (1.12) at +0.95 eV. Within 1.5 eV of the Fermi level it is lowest (0.12) at −1.15 eV.", "The rest of the states lies in shells that aren't named, such as most elements' outer s, or in no orbital, as between the atoms. At the Fermi level it is so large that the named shells are a poor description. Most metals' empty p shells aren't projected on, so their neighbours' counts and shares take in part of that weight."]}, "run_times": {"this_property": ["Our DFT code, r²SCAN single point with density of states, 2 runs (8 atoms, 192 k-points, 1,260-point k-mesh for the density of states): 50 to 56 s each on 16 vCPUs (AMD EPYC).", "Of these, the runs added for the analysis of the shells (methods run: r²SCAN) used 15 vCPU-minutes.", "Of these, the runs added for the analysis of the Fermi level (methods run: r²SCAN) used 13 vCPU-minutes.", "A calculation may also rest on runs that weren't added for it."]}}